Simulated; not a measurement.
{"formula": "Cu4AuBi", "space_group": "F-43m", "property": "Bader charges", "method": {"name": "r²SCAN, with Bader's analysis of the density", "program": "our DFT code", "known_error": "In our tests on over 100 crystals, our DFT code's and VASP's mean charges of an element differed by 0.01 e in the median, and by about 0.3 e at most, in perchlorates, where our DFT code's match a calculation with all the electrons."}, "notes": ["A Bader charge is not an oxidation state: in a salt it's usually smaller, and in an alloy it also counts how the atoms share the space.", "Our own script averages the atoms' charges, and gives any maximum of the density on a bond between two like atoms of a non-metal or metalloid to those atoms.", "Electrons between the atoms, as in an electride, count as an atom's unless the density has a maximum there.", "The values leave out spin–orbit coupling."], "values": {"mean_charges_e": {"Cu": 0.0, "Au": -0.45, "Bi": 0.47}, "mean_basin_volumes_Å3": {"Cu": 12.3, "Au": 20.2, "Bi": 20.4}}, "structure": {"cell": {"a": 7.114}, "sites": [["Cu", "16e", 0.6258, 0.6258, 0.6258], ["Au", "4a", 0, 0, 0], ["Bi", "4c", 0.25, 0.25, 0.25]], "relaxed_in": "r²SCAN", "starting_structure": "a calculated one from the Alexandria database"}, "ground_state": {"method": "r²SCAN", "program": "our DFT code", "energy_above_hull_meV_per_atom": 151, "magnetic_order": "none"}, "run_times": {"this_property": ["Our DFT code, r²SCAN single point with Bader charges (6 atoms, 1,024 k-points): 24 s on 4 vCPUs (Intel Xeon)."]}}